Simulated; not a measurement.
{"material": "amorphous SiO₂/largely crystalline HfO₂ with an oxide layer of 75% Tc and 25% Be", "family": "dipole layers between amorphous silica and largely crystalline hafnia", "design": {"dopant": "Be", "codopant": "Tc", "share": 75}, "added_cations_1e14_per_cm2": {"Be": 1.81, "Tc": 5.44}, "method": "Learned potentials made this structure. NEP89 quenched the two films, and PET-MAD relaxed them, and then, with every mass set to 25 u, melted the middle of the stack at 5000 K, held it at 3200 K for 4.5 ps, cooled it to 1400 K in 9 ps and then to 100 K, and relaxed it. r²SCAN at 500 eV (PAW, Γ point, dipole correction) then relaxed it for up to 12 steps, towards 0.12 eV/Å. Atoms tagged 0 stayed where the potentials put them, and those tagged 2 moved as one body. The undoped stacks' and crystalline oxides' values were calculated beforehand in the DFT code, with the same PAW files. A threshold shift is the vacuum step of a blank, which is the same stack with a layer of HfO₂, less this stack's. In trials with Tc alone, no chain of bonds joined the silica to the hafnia in 8 of 11 cells. The shift of such a cell is that of two separate faces with the oxide between them, and not of a bonded gate stack.", "check_against_measurements": "This method missed its check: for six elements, differences between mean shifts were 0.32 V off, where 0.25 was allowed and predicting no change gives 0.44. That supports a large change's direction, and not its size. The other quantities are unchecked. No measured shift was compared for Be. No measured shift was compared for Tc.", "limits": "There is no silicon channel, gate metal or fixed charge, and the layer was put at the interface by hand. The potentials have no explicit long-range electrostatics. PET-MAD's energies favour large dipoles more than r²SCAN's do, so it probably exaggerates differences between layers. The slab's free faces can set its gap. The melt's height is fixed by an assumed volume for each oxide, which the added thickness mostly repeats.", "note": "This is one small glass. Its step scatters from glass to glass by 0.6 to 1.2 V, depending on the layer, so only the mean of many is a prediction. A state's shares are as the DFT code divides it among the atoms, and another division would give other shares.", "zero_of_the_shifts": "The blank only adds HfO₂ to HfO₂, which should shift nothing, yet its vacuum step lies 0.26 ± 0.05 V from that of the stack with no layer, for an unknown cause. So the zero of these shifts is unsure by about that much, and those from the blank were mostly more negative than the measured ones.", "left_out_of_the_mean_because": "the gap was under 0.2 eV", "r2SCAN": {"vacuum_step_hafnia_less_silica_eV": -3.149, "slab_gap_eV": 0.023, "highest_filled_state_shares": {"O": 0.95, "Si": 0.03, "Hf": 0.0, "Tc": 0.0, "Be": 0.02}, "lowest_empty_state_shares": {"O": 0.43, "Si": 0.0, "Hf": 0.04, "Tc": 0.53, "Be": 0.0}, "threshold_shift_V": 1.504, "largest_force_left_eV_per_angstrom": 0.119, "dopants": {"Be": {"effective_coordination_number": 3.2, "oxygen_bond_angstrom": 1.559, "share_of_its_oxygens_on_Si": 0.29, "share_of_its_oxygens_on_Hf": 0.43}, "Tc": {"effective_coordination_number": 4.02, "oxygen_bond_angstrom": 1.732, "share_of_its_oxygens_on_Si": 0.0, "share_of_its_oxygens_on_Hf": 0.46}}, "Si_O_Si_bridges": 47, "oxygens_on_one_Si": 2, "O_O_bonds": 0}, "structure_from_the_learned_potentials": {"cell_angstrom": [10.5, 10.5, 31.0], "elements": "O Si Si O O Si Si O O Si O O Si O O O O O Si O O O O O O O O O Si O O Si O O O Si Si O O O Si O O O Si O O Si O O Si Si Si O Si O O O O Si O O Si Si Si O Si Si O O O O O O Hf O Hf Hf O O O O Hf Hf O Hf O O O O O O Hf Hf O O Hf Hf O O Hf O O Hf Hf O O O O Hf Hf O O Hf O O Hf O O O O O Hf O O Hf O Hf O Hf O O O O Hf O O O Hf O O O O Hf O O O O Tc O O O O Be O O O O Be O Tc O Tc O O O O Tc O O O O Tc O Tc", "tags": "0111010000010110100011110101010100000000111101111010001110010101110110011122112221212211122212112211221222211112112111221212121112222212112211211111111111111111111111111111111", "positions_angstrom": [[0.079, 10.281, 7.532], [7.348, 2.315, 11.67], [7.03, 5.848, 10.381], [1.123, 3.515, 9.656], [1.404, 2.57, 7.328], [6.517, 3.217, 8.974], [5.028, 10.358, 6.896], [2.867, 2.865, 5.218], [10.083, 4.404, 7.552], [9.795, 4.608, 5.94], [2.537, 8.238, 8.3], [5.758, 1.939, 11.865], [1.362, 2.436, 5.707], [8.833, 8.411, 11.418], [4.156, 0.319, 10.661], [9.0, 10.304, 5.373], [7.201, 7.253, 9.596], [5.268, 10.115, 8.475], [1.043, 3.939, 8.128], [8.203, 4.44, 5.589], [8.589, 9.212, 8.958], [5.712, 6.099, 11.342], [0.522, 2.209, 11.829], [0.585, 8.818, 10.008], [4.459, 1.349, 6.593], [0.129, 10.134, 12.148], [0.972, 0.906, 5.316], [4.439, 8.175, 10.192], [0.024, 10.211, 5.894], [1.393, 4.7, 11.903], [4.045, 9.175, 6.363], [4.508, 1.91, 10.821], [6.815, 3.069, 7.372], [0.403, 8.743, 5.373], [2.076, 5.134, 7.733], [9.358, 0.05, 8.584], [3.682, 5.298, 7.955], [0.218, 3.483, 5.18], [10.279, 6.094, 5.49], [7.656, 1.917, 5.253], [4.332, 6.635, 10.71], [0.663, 7.396, 12.242], [7.558, 2.562, 10.039], [3.122, 2.679, 11.251], [0.621, 7.326, 6.113], [3.932, 5.575, 9.525], [8.35, 5.543, 11.19], [5.074, 9.649, 10.014], [6.564, 9.586, 10.669], [2.228, 7.192, 5.903], [10.431, 8.657, 11.507], [4.264, 2.882, 6.064], [7.805, 0.562, 6.118], [8.265, 0.832, 7.663], [10.001, 0.989, 11.479], [5.074, 2.564, 9.427], [6.591, 4.807, 9.218], [6.435, 10.212, 6.114], [4.238, 3.925, 7.321], [1.587, 6.258, 11.507], [4.31, 6.599, 7.202], [1.272, 6.408, 9.911], [3.308, 7.849, 6.912], [1.589, 3.25, 11.179], [1.145, 7.725, 8.967], [9.917, 0.861, 9.851], [7.058, 3.302, 5.801], [7.783, 8.614, 10.206], [3.138, 6.616, 11.796], [5.545, 3.432, 5.184], [0.199, 7.421, 7.698], [8.482, 1.173, 12.008], [9.474, 5.173, 13.603], [1.652, 3.66, 21.918], [4.168, 3.743, 24.294], [0.286, 3.746, 25.769], [5.89, 8.932, 21.67], [8.254, 0.339, 20.624], [5.583, 5.498, 23.812], [3.054, 5.493, 24.006], [2.728, 0.242, 25.817], [9.577, 2.896, 15.286], [6.831, 1.992, 25.395], [0.344, 5.486, 21.54], [8.305, 5.493, 24.007], [6.832, 8.991, 25.395], [2.331, 8.68, 21.152], [1.579, 2.173, 19.68], [6.638, 4.741, 19.786], [7.977, 7.241, 25.819], [5.537, 3.746, 25.767], [5.58, 1.996, 23.809], [3.003, 3.88, 20.468], [1.583, 8.99, 25.396], [6.96, 1.905, 20.125], [9.628, 3.739, 22.124], [1.582, 5.492, 25.397], [4.169, 7.243, 24.296], [4.923, 5.248, 14.934], [9.669, 9.394, 20.124], [1.582, 1.992, 25.395], [0.286, 0.246, 25.768], [0.313, 7.173, 20.073], [9.419, 3.743, 24.295], [9.418, 7.244, 24.295], [0.286, 7.247, 25.771], [0.332, 1.997, 23.811], [0.972, 9.995, 16.12], [9.635, 0.276, 22.209], [8.601, 7.563, 20.198], [5.849, 5.409, 21.661], [3.055, 8.992, 24.007], [4.512, 8.894, 20.151], [8.2, 3.631, 20.461], [7.978, 0.242, 25.817], [1.597, 0.382, 21.577], [3.216, 0.08, 20.357], [4.402, 3.858, 22.128], [2.727, 7.24, 25.819], [3.054, 1.994, 24.006], [7.022, 7.098, 21.527], [8.304, 8.993, 24.007], [10.363, 5.977, 18.41], [2.728, 3.742, 25.82], [9.772, 7.333, 22.205], [9.418, 0.244, 24.294], [4.427, 0.113, 22.096], [5.643, 1.982, 21.724], [9.546, 1.989, 20.242], [4.167, 0.244, 24.294], [5.536, 0.247, 25.768], [0.333, 5.497, 23.812], [8.304, 1.994, 24.005], [5.536, 7.246, 25.77], [0.42, 9.039, 21.632], [0.332, 8.996, 23.811], [10.211, 1.19, 17.802], [10.321, 5.415, 16.398], [6.833, 5.492, 25.396], [5.583, 8.996, 23.812], [4.568, 7.225, 22.111], [6.952, 3.677, 22.058], [7.978, 3.742, 25.819], [0.468, 2.037, 21.721], [6.907, 0.258, 22.091], [3.918, 2.02, 20.589], [7.21, 9.178, 20.097], [6.472, 7.464, 15.418], [0.362, 2.615, 18.368], [5.543, 5.888, 17.611], [3.889, 2.145, 16.105], [1.336, 4.123, 14.506], [1.985, 9.879, 18.736], [5.385, 5.021, 18.873], [3.31, 8.749, 16.512], [9.523, 3.805, 18.399], [0.908, 7.534, 17.382], [2.317, 6.134, 21.443], [8.454, 4.756, 12.453], [7.656, 3.522, 12.639], [10.251, 4.393, 14.958], [8.686, 6.989, 18.354], [1.806, 9.026, 17.192], [7.529, 4.934, 15.765], [4.276, 0.713, 18.439], [1.377, 3.14, 17.146], [6.368, 2.098, 17.174], [4.739, 2.135, 17.544], [9.154, 5.44, 20.344], [1.206, 4.718, 19.559], [4.39, 5.512, 20.128], [3.029, 7.138, 18.854], [3.347, 7.274, 20.471], [4.357, 3.617, 18.505], [6.13, 5.893, 15.916]]}, "structure_after_r2SCAN": {"cell_angstrom": [10.5, 10.5, 31.0], "elements": "O Si Si O O Si Si O O Si O O Si O O O O O Si O O O O O O O O O Si O O Si O O O Si Si O O O Si O O O Si O O Si O O Si Si Si O Si O O O O Si O O Si Si Si O Si Si O O O O O O Hf O Hf Hf O O O O Hf Hf O Hf O O O O O O Hf Hf O O Hf Hf O O Hf O O Hf Hf O O O O Hf Hf O O Hf O O Hf O O O O O Hf O O Hf O Hf O Hf O O O O Hf O O O Hf O O O O Hf O O O O Tc O O O O Be O O O O Be O Tc O Tc O O O O Tc O O O O Tc O Tc", "tags": "0111010000010110100011110101010100000000111101111010001110010101110110011122112221212211122212112211221222211112112111221212121112222212112211211111111111111111111111111111111", "positions_angstrom": [[0.079, 10.281, 7.532], [7.361, 2.25, 11.641], [7.03, 5.843, 10.457], [1.123, 3.526, 9.665], [1.404, 2.57, 7.328], [6.529, 3.193, 8.971], [5.028, 10.358, 6.896], [2.867, 2.865, 5.218], [10.083, 4.404, 7.552], [9.795, 4.608, 5.94], [2.537, 8.238, 8.3], [5.766, 1.95, 11.866], [1.362, 2.436, 5.707], [8.842, 8.426, 11.448], [4.168, 0.316, 10.674], [9.0, 10.304, 5.373], [7.26, 7.221, 9.655], [5.268, 10.115, 8.475], [1.043, 3.939, 8.128], [8.203, 4.44, 5.589], [8.593, 9.211, 8.976], [5.697, 6.101, 11.374], [0.52, 2.213, 11.835], [0.586, 8.802, 10.017], [4.459, 1.349, 6.593], [0.161, 10.125, 12.16], [0.972, 0.906, 5.316], [4.448, 8.17, 10.192], [0.024, 10.211, 5.894], [1.384, 4.694, 11.934], [4.045, 9.175, 6.363], [4.505, 1.907, 10.819], [6.815, 3.069, 7.372], [0.403, 8.743, 5.373], [2.076, 5.134, 7.733], [9.358, 0.05, 8.584], [3.682, 5.298, 7.955], [0.218, 3.483, 5.18], [10.279, 6.094, 5.49], [7.656, 1.917, 5.253], [4.326, 6.635, 10.706], [0.654, 7.375, 12.255], [7.57, 2.496, 10.025], [3.125, 2.682, 11.254], [0.621, 7.326, 6.113], [3.957, 5.564, 9.527], [8.315, 5.55, 11.352], [5.076, 9.646, 10.006], [6.566, 9.579, 10.67], [2.228, 7.192, 5.903], [10.448, 8.65, 11.515], [4.264, 2.882, 6.064], [7.805, 0.562, 6.118], [8.265, 0.832, 7.663], [10.033, 0.971, 11.479], [5.084, 2.56, 9.434], [6.659, 4.764, 9.313], [6.435, 10.212, 6.114], [4.238, 3.925, 7.321], [1.587, 6.249, 11.509], [4.31, 6.599, 7.202], [1.282, 6.402, 9.916], [3.308, 7.849, 6.912], [1.589, 3.254, 11.181], [1.149, 7.717, 8.962], [9.926, 0.849, 9.861], [7.058, 3.302, 5.801], [7.797, 8.619, 10.225], [3.136, 6.612, 11.797], [5.545, 3.432, 5.184], [0.199, 7.421, 7.698], [8.5, 1.133, 12.017], [9.43, 5.076, 13.829], [1.578, 3.378, 22.198], [4.088, 3.435, 24.559], [0.206, 3.438, 26.034], [5.804, 8.625, 21.943], [8.16, 0.035, 20.877], [5.504, 5.19, 24.076], [2.974, 5.185, 24.271], [2.648, -0.066, 26.082], [9.419, 2.756, 15.47], [6.752, 1.684, 25.66], [0.222, 5.179, 21.799], [8.226, 5.186, 24.272], [6.753, 8.684, 25.66], [2.246, 8.404, 21.394], [1.515, 1.9, 19.959], [6.499, 4.425, 20.061], [7.898, 6.934, 26.083], [5.457, 3.438, 26.031], [5.501, 1.688, 24.074], [2.906, 3.543, 20.732], [1.503, 8.683, 25.661], [6.866, 1.607, 20.391], [9.543, 3.418, 22.375], [1.503, 5.184, 25.662], [4.09, 6.936, 24.561], [4.996, 5.054, 15.212], [9.562, 9.094, 20.387], [1.503, 1.684, 25.66], [0.207, -0.062, 26.033], [0.189, 6.883, 20.331], [9.34, 3.435, 24.56], [9.339, 6.937, 24.56], [0.206, 6.94, 26.036], [0.252, 1.689, 24.076], [1.082, 9.805, 16.306], [9.551, -0.022, 22.463], [8.498, 7.25, 20.446], [5.759, 5.101, 21.938], [2.975, 8.684, 24.272], [4.413, 8.504, 20.385], [8.108, 3.343, 20.697], [7.898, -0.066, 26.082], [1.508, 0.085, 21.815], [3.124, -0.202, 20.611], [4.316, 3.562, 22.387], [2.648, 6.932, 26.084], [2.974, 1.687, 24.27], [6.919, 6.798, 21.807], [8.225, 8.686, 24.271], [10.317, 5.727, 18.612], [2.649, 3.434, 26.085], [9.681, 7.044, 22.471], [9.338, -0.064, 24.558], [4.347, -0.232, 22.328], [5.581, 1.688, 21.991], [9.469, 1.696, 20.476], [4.088, -0.064, 24.559], [5.456, -0.06, 26.032], [0.254, 5.19, 24.077], [8.225, 1.686, 24.27], [5.456, 6.938, 26.035], [0.313, 8.739, 21.89], [0.253, 8.688, 24.076], [10.151, 0.937, 18.046], [10.422, 5.154, 16.615], [6.753, 5.184, 25.661], [5.503, 8.688, 24.077], [4.47, 6.921, 22.389], [6.877, 3.378, 22.325], [7.899, 3.434, 26.084], [0.382, 1.745, 21.976], [6.826, -0.042, 22.359], [3.837, 1.713, 20.889], [7.096, 8.874, 20.372], [6.308, 7.383, 15.859], [0.271, 2.364, 18.641], [5.41, 5.642, 17.933], [3.728, 1.777, 16.429], [1.237, 3.792, 14.618], [1.95, 9.64, 18.972], [5.257, 4.724, 19.143], [3.285, 8.342, 16.842], [9.418, 3.549, 18.652], [0.754, 7.378, 17.635], [2.169, 5.954, 21.758], [8.491, 4.731, 12.588], [7.714, 3.466, 12.611], [10.203, 4.193, 15.134], [8.611, 6.652, 18.607], [1.78, 8.78, 17.422], [7.572, 4.932, 16.169], [4.317, 0.425, 18.767], [1.306, 2.928, 17.458], [6.27, 1.901, 17.375], [4.66, 1.842, 17.809], [9.005, 5.159, 20.668], [1.076, 4.434, 19.874], [4.262, 5.238, 20.418], [2.779, 6.768, 19.167], [3.252, 6.983, 20.752], [4.234, 3.314, 18.782], [6.093, 5.766, 16.271]]}, "run_times": ["melt and quench of 2 cells with the learned potential PET-MAD, 64 runs (175 atoms): 2,237 to 7,540 s each on 4 vCPUs (AMD EPYC, Intel Xeon).", "r²SCAN relaxation, 126 runs (175 atoms): 213 to 1,659 s each on 16 vCPUs (AMD EPYC, Intel Xeon).", "HSE06 single point, 3 runs (175 atoms): 982 to 1,616 s each on 16 vCPUs (AMD EPYC, Intel Xeon)."]}